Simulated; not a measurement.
{"formula": "TiN", "space_group": "Fm-3m", "property": "relaxed structure and ground state", "method": {"name": "LDA", "program": "dft", "in_general": "The crystal is relaxed with density functional theory in a plane-wave PAW code, using LDA, the local density approximation, with spin. DFT starts from a learned potential's guess (PET-MAD or PET-OMat) where that lies near the starting structure, and from the starting structure too where the guess goes far. A few collinear magnetic orders are tried wherever a moment survives, and the relaxation keeps the starting symmetry unless such an order lowers it. All this is at 0 K, for perfectly ordered crystals, without zero-point energy, spin–orbit coupling, a Hubbard U or long-range dispersion forces.", "caveats": ["Its PAW files were made for PBE, and in tests two programs' LDA formation energies typically differed by 0.01 eV per atom, and by 0.02 in oxides."]}, "values": {"volume_Å3_per_atom": 9.07, "density_g_per_cm3": 5.66, "formation_energy_eV_per_atom": -2.147, "band_gap_eV": 0.0, "magnetic_order": "none"}, "structure": {"cell": {"a": 4.172}, "sites": [["Ti", "4a", 0, 0, 0], ["N", "4b", 0.5, 0.5, 0.5]], "relaxed_in": "LDA", "starting_structure": "a measured one from the Crystallography Open Database", "before_relaxation": {"space_group": "Fm-3m", "cell": {"a": 4.238}, "sites": [["Ti", "4a", 0, 0, 0], ["N", "4b", 0.5, 0.5, 0.5]]}}, "measured": ["Measured at an unlisted temperature: a = 4.238 Å (Acta Chemica Scandinavica, 1954; COD 1100036). The relaxed volume is 4.6% smaller."], "notes_on_the_results": {"notes": ["Relaxed TiN: space group Fm-3m, 2 atoms in the primitive cell, 9.07 Å³ per atom, 5.66 g/cm³", "Neighbours: Ti has 6 N at 2.09 Å and 12 Ti at 2.95 Å [TiN₆ octahedron]. N has 6 Ti at 2.09 Å.", "Formation energy: −2.147 eV per atom, from ω-Ti (space group P6/mmm; LDA puts this form 24 meV per atom lower than hcp Ti) and N₂ molecules.", "Magnetism: no moments. No lower state came from starting with parallel spins.", "Band gap (LDA): none, so it is a metal. The density of states at the Fermi level, averaged over about 0.1 eV, is 0.39 per eV per atom."]}, "run_times": {"this_calculation": ["LDA single point, 4 runs (2 atoms): from 1 s (14×14×14 k-mesh, light settings) to 3 s (8×8×8 k-mesh, spin-polarised) on 4 vCPUs (Intel Xeon), summing to 7 s.", "LDA relaxation, 2 runs (2 atoms, 4 steps): 4 s (17×17×17 k-mesh) and 14 s (22×22×22 k-mesh) on 4 vCPUs (Intel Xeon).", "LDA single point with band energies (2 atoms, 13×13×13 k-mesh, bands at 332 k-points): 1 s on 4 vCPUs (Intel Xeon).", "Together these used 1.7 vCPU-minutes."]}}